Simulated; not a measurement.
{"formula": "Er3Ru2Ge3", "space_group": "Cmcm", "property": "electric field gradients and quadrupole couplings", "method": {"name": "r²SCAN", "program": "our DFT code", "known_error": "In our tests on 74 crystals, 83 quadrupole couplings of various elements lay typically 10% from the measured ones, and within 25% four times in five, though small ones can be far off."}, "notes": ["The gradients are for atoms at rest. Vzz is the tensor's principal value of largest size. A coupling is the size of eQVzz/h, for the isotope's tabulated quadrupole moment Q (Stone, IAEA, INDC(NDS)-0833, 2021). A site's number counts its element's sites in the structure's order.", "In our tests on five metals of lanthanides with 4f in the core, each relaxed in both codes, our DFT code's and VASP's gradients at atoms other than the lanthanide and Pt differed by up to a quarter, and small ones and their asymmetries by more.", "Any hyperfine field from the 4f moments of Er is left out.", "The remaining notes are on the crystal's structure and ground state.", "Er is calculated as trivalent, with its 4f electrons held in the core, so their moment and levels are left out. Its PAW file is pslibrary's, regenerated with an added f projector that was set by agreement with VASP."], "caution": "Some of these results are doubtful; see the notes after them.", "values": {"sites": {"Er1": {"Vzz_1e21_V_per_m2": null}, "Er2": {"Vzz_1e21_V_per_m2": null}, "Ru": {"Vzz_1e21_V_per_m2": -6.0, "asymmetry": 0.54, "isotope": "101Ru", "quadrupole_coupling_size_MHz": 66.8, "highest_NQR_line_MHz": 19.0}, "Ge1": {"Vzz_1e21_V_per_m2": -3.43, "asymmetry": 0.62, "Vzz_axis": "along a", "isotope": "73Ge", "quadrupole_coupling_size_MHz": 16.3, "highest_NQR_line_MHz": 2.63}, "Ge2": {"Vzz_1e21_V_per_m2": -7.95, "asymmetry": 0.9, "Vzz_axis": "along a", "isotope": "73Ge", "quadrupole_coupling_size_MHz": 37.7, "highest_NQR_line_MHz": 5.85}}}, "structure": {"cell": {"a": 4.221, "b": 10.698, "c": 13.786}, "sites": [["Er", "4c", 0, 0.1472, 0.25], ["Er", "8f", 0, 0.4211, 0.1125], ["Ru", "8f", 0, 0.2869, 0.5824], ["Ge", "4c", 0, 0.8372, 0.25], ["Ge", "8f", 0, 0.1157, 0.0407]], "relaxed_in": "r²SCAN", "starting_structure": "a calculated one from the Materials Project"}, "ground_state": {"method": "r²SCAN", "program": "our DFT code", "energy_above_hull_meV_per_atom": 0, "magnetic_order_without_4f_moments": "none"}, "notes_on_the_results": {"notes": ["In 10²¹ V/m², Vzz comes out as +13.2 (asymmetry 0.93) at Er1 and −8.68 (asymmetry 0.54) at Er2. That isn't given as a value, since the 4f electrons are frozen as a round shell, which leaves out their own gradient.", "By Löwdin's projections, Ge1's p orbital along the axis of Vzz holds 1.11 electrons, and the two across it 1.07 each on average; Ge2's p orbital along the axis of Vzz holds 1.04 electrons, and the two across it 0.96 each on average. These counts move charge from anions to cations, so they compare only between sites with like neighbours, and to about 0.03 electron. So small an imbalance says little about the gradient.", "At Ru, a coarser mesh of k-points may change the gradient by up to a quarter, or by 0.04 × 10²¹ V/m² where it is small.", "Where the asymmetry is near 1, Vzz's sign and axis say little."]}, "run_times": {"this_property": ["Our DFT code, r²SCAN single point with electric field gradients, 2 runs (16 atoms): 17 s (288 k-points) and 26 s (648 k-points) on 16 vCPUs (AMD EPYC).", "Our DFT code, r²SCAN single point (16 atoms, 288 k-points): 21 s on 16 vCPUs (AMD EPYC).", "Together these used 17 vCPU-minutes."]}}